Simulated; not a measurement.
{"formula": "YRu2RhB2", "space_group": "Cmmm", "property": "orbital make-up of the electronic states", "method": {"name": "r²SCAN, with Löwdin's projections of the states", "program": "our DFT code", "known_error": "In our tests on 61 crystals, our DFT code and VASP agreed within 0.05 eV on a centre and 1 point on a share nine times in ten, but another choice of orbitals often changes a share by 10 to 60% of itself, and typically moves a centre by 0.1 eV, or by 0.3 for an early metal's d and 0.7 for a metal's p."}, "notes": ["Our DFT code projects the states on free atoms' orbitals, made orthogonal by Löwdin's method, and our own script averages over energy, so counts and shares are approximate.", "A shell's centre is the mean energy of the middle 80% of its filled states, over all its element's atoms, and its marks are the means around their 10% and 90% points. Its count includes its share of the bonds, so a formally empty shell has one too.", "Energies are from the Fermi level, and states are counted down to −12 eV, or −17 for Y 4d and B 2p. A shell may have gaps between its marks, so its centre is a mean and needn't be a level. Weight in a distant band can pull a mark far out, and the centre too.", "Densities of states are of both spins, and are converged to about 5%, except beside narrow peaks and in dips. Those at the Fermi level are averaged over about 0.1 eV, so beside a steep edge they take in its tail.", "The rest of the states lies in shells that aren't named, such as most elements' outer s, or in no orbital, as between the atoms. Most metals' empty p shells aren't projected on, so their neighbours' counts and shares take in part of that weight.", "The d shell of Y is wide enough to take in part of the neighbours' states, so its weight in the filled states and at the Fermi level can be too high."], "values": {"filled_shells": {"Y 4d": {"electrons_per_atom": 1.9, "centre_eV": -2.5, "lower_mark_eV": -6.0, "upper_mark_eV": -0.7}, "Ru 4d": {"electrons_per_atom": 7.3, "centre_eV": -2.64, "lower_mark_eV": -5.8, "upper_mark_eV": -0.6}, "Rh 4d": {"electrons_per_atom": 8.2, "centre_eV": -3.01, "lower_mark_eV": -5.7, "upper_mark_eV": -0.9}, "B 2p": {"electrons_per_atom": 2.4, "centre_eV": -3.98, "lower_mark_eV": -6.0, "upper_mark_eV": -1.3}}, "states_at_the_fermi_level_per_eV_per_atom": 0.52, "mean_states_per_eV_per_atom_in_ranges_from_the_fermi_level": {"−1.5 to 0 eV": 0.91, "−0.3 to 0 eV": 0.56, "0 to 0.3 eV": 0.44, "0 to 1.5 eV": 0.33}, "shares_at_the_fermi_level_percent": {"Ru 4d": 58, "Rh 4d": 15, "Y 4d": 12, "B 2p": 8, "the rest": 5}, "states_at_the_fermi_level_per_eV_per_atom_of_its_element": {"Y 4d": 0.39, "Ru 4d": 0.91, "Rh 4d": 0.48, "B 2p": 0.13}}, "structure": {"cell": {"a": 5.544, "b": 9.396, "c": 3.009}, "sites": [["Y", "2a", 0, 0, 0], ["Ru", "4f", 0.25, 0.25, 0.5], ["Rh", "2c", 0.5, 0, 0.5], ["B", "4i", 0, 0.3266, 0]], "relaxed_in": "r²SCAN", "starting_structure": "a calculated one, made by putting other elements into a structure from the Materials Project or the Crystallography Open Database and relaxing it with the learned potential PET-OMat"}, "ground_state": {"method": "r²SCAN", "program": "our DFT code", "energy_above_hull_meV_per_atom": 4, "magnetic_order": "none"}, "notes_on_the_results": {"notes": ["Within 1.5 eV of the Fermi level the density of states, per eV and atom and averaged over about 0.1 eV, is highest (1.21) at −1.35 eV. It stays above half of that from −2.12 to −0.38 eV, which reaches beyond those 1.5 eV. Within 1.5 eV of the Fermi level it is lowest (0.25) at +0.50 eV."]}, "run_times": {"this_property": ["Our DFT code, r²SCAN single point with density of states (6 atoms, 768 k-points, 4,312-point k-mesh for the density of states): 16 s on 16 vCPUs (AMD EPYC)."]}}